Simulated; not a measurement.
{"formula": "Sr2BiSbO6", "space_group": "C2/m", "property": "band gap", "method": {"name": "HSE06, without phonons or spin–orbit coupling, but for the values that name the coupling", "program": "dft", "known_error": "In our tests on 56 compounds of Tl, Pb or Bi, HSE06 without spin–orbit coupling missed the measured gap by 0.5 eV on average, and was usually too wide."}, "notes": ["The change that spin–orbit coupling makes to the gap is from HSE06 made self-consistent with it.", "In our tests on 16 gaps under 4 eV, HSE06 with the coupling was 0.2 eV narrower than measured on average, and it can be 1 eV narrower in an ionic crystal.", "Coordinates of k are in the reciprocal axes of the conventional cell."], "values": {"band_gap_eV": 3.16, "gap_type": "indirect", "valence_top_at": "zone-boundary point k = (0.5, 0.5, −0.5)", "conduction_bottom_at": "zone-boundary point k = (0, 0, 0.5)", "least_direct_gap_eV": 4.0, "least_direct_gap_at": "zone-boundary point k = (0, 0, 0.5)", "band_gap_with_spin_orbit_eV": 2.86, "least_direct_gap_with_spin_orbit_eV": 3.72}, "structure": {"cell": {"a": 10.149, "b": 5.91, "c": 5.977, "beta": 124.51}, "sites": [["Sr", "4i", 0.246, 0, 0.7297], ["Bi", "2a", 0, 0, 0], ["Sb", "2d", 0, 0.5, 0.5], ["O", "4i", 0.2732, 0, 0.173], ["O", "8j", 0.0576, 0.2641, 0.3309]], "relaxed_in": "r²SCAN", "starting_structure": "a calculated one from the Alexandria database"}, "ground_state": {"method": "r²SCAN", "program": "dft", "energy_above_hull_meV_per_atom": 18, "band_gap_eV": 2.57, "band_gap_with_spin_orbit_eV": 2.31, "magnetic_order": "none"}, "notes_on_the_results": {"notes": ["The remaining notes are on the crystal's structure and ground state.", "Another structure of this formula, one from Alexandria in space group P2_1/c, lies 13 meV per atom below the crystal."]}, "run_times": {"this_property": ["HSE06 single point (10 atoms, 4×4×4 k-mesh): 11 s on 16 vCPUs (AMD EPYC).", "HSE06 single point with band energies (10 atoms, 3×3×3 k-mesh, bands at 2 k-points): 13 s on 16 vCPUs (AMD EPYC).", "HSE06+SOC single point with band energies (10 atoms, 3×3×3 k-mesh, bands at 2 k-points): 46 s on 16 vCPUs (AMD EPYC).", "Together these used 19 vCPU-minutes."]}}